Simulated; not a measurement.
{"formula": "Cu2CdSiSe2S2", "space_group": "C2", "property": "point defect", "of": {"defect": "Li on Cd's site"}, "method": {"name": "r²SCAN supercell at one k-point, searched from several starting structures in PBEsol, corrected for its size, and set against HSE06's band edges", "program": "VASP 6.6.1, with our DFT code for the band edges and the permittivity, and pydefect 0.10.1 for the correction", "known_error": "Twenty-four acceptors' levels were 0.26 eV from measured ones on average, and mostly too deep; formation energies were 0.5 eV off for Schottky and Frenkel pairs, nearly all in halides, and a like calculation of neutral oxygen vacancies was 0.8 eV off."}, "notes": ["Charges from +1 to −1 were calculated, in a supercell of 48 atoms whose images lie 10.3 Å apart. There, at one mean-value k-point, away from Γ, VASP relaxed eight defect structures with PBEsol, and then, with r²SCAN, the best at each charge that the defect held. A relaxation stops, often at its first step in the second functional, once it is predicted to gain under 4 meV more in the first or 8 meV in the second, and that gain is counted. One that runs out of steps may have up to 50 meV left. The size correction (after Kumagai and Oba) uses a static permittivity of 9.6 to 10.7 by axis.", "Only the nearest neighbours are listed, so longer bonds may be left out.", "The remaining notes are on the crystal's structure and ground state.", "r²SCAN puts Cu's and Ag's filled d levels too high, so such a compound's gap is typically 0.6 to 1.1 eV too narrow, and can close."], "values": {"host_band_gap_eV": 1.86, "stable_charges": [0, -1], "transition_levels": [{"charges": "0/-1", "above_valence_band_eV": 0.1, "below_conduction_band_eV": 1.77, "kind": "shallow acceptor"}], "formation_energy_with_fermi_level_at_valence_band_top_eV": {"0": 0.78, "-1": 0.87}, "formation_energy_with_fermi_level_in_mid_gap_eV": -0.06, "growth_for_these_energies": {"favours_the_defect": "most", "chemical_potentials_from_elements_at_0_K_eV": {"Li": -2.01, "Cd": -0.9}, "in_equilibrium_with": ["the phases into which the crystal would decompose, in its place", "solid CdSe from the Materials Project", "solid Cu₄Si from our own calculations", "solid Cd₄SiSe₆ from the Materials Project", "solid Cu₂CdSiSe₄ from the Materials Project", "solid Li₂CdSiSe₄ from Alexandria"]}}, "structure": {"cell": {"a": 11.878, "b": 5.59, "c": 5.598, "beta": 117.18}, "sites": [["Cu", "4c", 0.2504, 0, 0.2791], ["Cd", "2a", 0, 0.4972, 0], ["Si", "2b", 0, 0.018, 0.5], ["Se", "4c", 0.1342, 0.7866, 0.8546], ["S", "4c", 0.1269, 0.2277, 0.4059]], "relaxed_in": "r²SCAN", "starting_structure": "a calculated one from the Open Quantum Materials Database"}, "ground_state": {"method": "r²SCAN", "program": "our DFT code", "energy_above_hull_meV_per_atom": 12, "magnetic_order": "none"}, "notes_on_the_results": {"notes": ["Aligned by the mean electrostatic potential, HSE06's valence-band top lies 0.65 eV below r²SCAN's, and its conduction-band bottom 0.13 eV above r²SCAN's, whose gap is 1.08 eV with the supercell's settings. Unless it is said below, a deep level stays put while those edges move, so its depth changes by that edge's shift.", "The level (0/−1) is shallow: no deeper state of its hole was found by a search that began in PBEsol, and a hydrogen-like model with a calculated band mass of 0.74 free-electron masses binds it by roughly 0.095 eV.", "At a charge of −1, it has 2 S at 2.47 Å and 2 Se at 2.59 Å, where Cd had 2 S at 2.56 Å and 2 Se at 2.65 Å.", "These energies put the crystal 12 meV per atom above its competing phases of other formulas, which is within the functional's error, so it is taken as level with them, which narrows the chemical potentials' range or fixes them.", "With the Fermi level less than 0.99 eV below the conduction-band bottom its energy is below zero, so it would form until it had pushed the Fermi level back."]}, "run_times": {"this_property": ["Our DFT code, r²SCAN single point (8 atoms, 60 k-points): 9 s on 4 vCPUs (Intel Xeon 6975P-C).", "Our DFT code, HSE06 single point with band energies (8 atoms, 5×5×5 k-mesh, bands at 2 k-points): 2.1 min on 16 vCPUs (AMD EPYC).", "Our DFT code, r²SCAN single point with band energies (8 atoms, 128 k-points, bands at 4 k-points): 16 s on 4 vCPUs (AMD EPYC).", "Our DFT code, r²SCAN DFPT Γ-point phonons, permittivity and Born charges with their ground state (8 atoms, 128 k-points, 363-point k-mesh for the density and further k-points of its own for the field's response): 6.0 min on 4 vCPUs (Intel Xeon 6975P-C).", "pydefect, finite-size charge corrections, 7 runs: 2 to 4 s each on 4 vCPUs (AMD EPYC), summing to 18 s.", "Its runs, timed or not, include those on the perfect crystal, and any on an element, but not those behind its hull of competing phases."]}}